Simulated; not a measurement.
{"formula": "FeBO3", "space_group": "P6_3/mmc", "property": "altermagnetism and spin splitting", "method": {"name": "r²SCAN+U (U = 2.5 eV on Fe)", "program": "dft", "known_error": "Its classing of a given order agreed with a second analysis for all 137 antiferromagnets in our tests, so it is as sure as the calculated order and structure."}, "notes": ["These values belong to the calculated collinear order, which may well not be the real one, and another order would have others.", "The remaining notes are on the crystal's structure and ground state.", "In our tests on oxides, the gap in r²SCAN with a U missed measured ones by 0.5 eV on average, and was about as often too wide as too narrow.", "r²SCAN+U can choose the wrong magnetic order, or give one to a crystal that really has none."], "caution": "The crystal's structure or ground state is in some doubt; see the notes after the results.", "structure": {"cell": {"a": 4.96, "c": 5.406}, "sites": [["Fe", "2a", 0, 0, 0], ["B", "2c", "1/3", "2/3", 0.25], ["O", "6h", 0.1737, 0.3474, 0.25]], "relaxed_in": "r²SCAN+U (U = 2.5 eV on Fe)", "starting_structure": "a calculated one from the Alexandria database"}, "values": {"is_altermagnet": false, "largest_spin_moment_within_a_sphere_μB": 4.04, "best_other_order_less_best_altermagnet_meV_per_magnetic_atom": -16}, "measured": ["Measured on FeBO3 (R-3c): ordered moment 4.7 μB (for Fe, at 77 K).", "Measured on FeBO3 (R-3c): ordered moment 4.7 μB (for Fe, 77 K)."], "ground_state": {"method": "r²SCAN+U", "program": "dft", "energy_above_hull_meV_per_atom": 148, "magnetic_order": "antiferromagnetic"}, "notes_on_the_results": {"notes": ["In the calculated order, spins are opposed in all of the Fe–Fe pairs at 2.70 Å. The real crystal's pattern can be another.", "It isn't an altermagnet, since a translation takes one spin's atoms to the other's, which makes the two spins' bands the same at every k-point. Of the orders that were searched, the best altermagnet lies 16 meV per Fe higher. That compares the best order of each sort on the structure and k-points of the search's rougher runs, and so leaves out what each gains by relaxing.", "The remaining notes are on the crystal's structure and ground state.", "The crystal lies 148 meV per atom above another structure of this formula, a measured one (COD 1511131) in space group R-3c.", "A non-collinear magnetic order, of which none was calculated, is likely to be lower."]}}